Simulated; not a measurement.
{"formula": "Rb5LiSb2", "space_group": "P6_3/mmc", "property": "orbital make-up of the electronic states", "method": {"name": "r²SCAN+rVV10, with Löwdin's projections of the states", "program": "our DFT code", "known_error": "In our tests on 61 crystals, our DFT code and VASP agreed within 0.05 eV on a centre and 1 point on a share nine times in ten, but another choice of orbitals often changes a share by 10 to 60% of itself, and typically moves a centre by 0.1 eV, or by 0.3 for an early metal's d and 0.7 for a metal's p."}, "notes": ["Our DFT code projects the states on free atoms' orbitals, made orthogonal by Löwdin's method, and our own script averages over energy, so counts and shares are approximate.", "A shell's centre is the mean energy of the middle 80% of its filled states, over all its element's atoms, and its marks are the means around their 10% and 90% points. Its count includes its share of the bonds, so a formally empty shell has one too.", "Energies are from the valence-band top, and states are counted down to −17 eV. A shell may have gaps between its marks, so its centre is a mean and needn't be a level. Weight in a distant band can pull a mark far out, and the centre too.", "The shares of the highest filled and the lowest empty state are means over any states that are degenerate with them. Those within 0.3 eV can differ, since a flatter band nearby can outweigh that state.", "These states are calculated without spin–orbit coupling, which would split Rb 4p and Sb 5p.", "The remaining notes are on the crystal's structure and ground state.", "Without spin–orbit coupling, a narrow gap in r²SCAN+rVV10 of a compound of Sb, Te, Hg or Tl can be too wide as well as too narrow."], "caution": "Some of these results are doubtful; see the notes after them.", "values": {"filled_shells": {"Rb 4p": {"electrons_per_atom": 6.0, "centre_eV": -12.17, "lower_mark_eV": -12.7, "upper_mark_eV": -11.9}, "Sb 5s": {"electrons_per_atom": 1.8, "centre_eV": -7.39, "lower_mark_eV": -7.5, "upper_mark_eV": -7.3}, "Sb 5p": {"electrons_per_atom": 4.7, "centre_eV": -0.49, "lower_mark_eV": -1.0, "upper_mark_eV": -0.1}}, "shares_within_0.3_eV_of_the_valence_band_top_percent": {"Sb 5p": 91, "the rest": 9}, "shares_within_0.3_eV_of_the_conduction_band_bottom_percent": {"Sb 5s": 18, "Sb 5p": 12, "the rest": 70}, "shares_of_the_highest_filled_state_percent": {"Sb 5p": 95, "the rest": 5}, "shares_of_the_lowest_empty_state_percent": {"Sb 5s": 21, "Sb 5p": 1, "the rest": 78}}, "structure": {"cell": {"a": 6.289, "c": 20.886}, "sites": [["Rb", "2c", "1/3", "2/3", 0.25], ["Rb", "4e", 0, 0, 0.1357], ["Rb", "4f", "1/3", "2/3", 0.052], ["Li", "2d", "1/3", "2/3", 0.75], ["Sb", "4f", "1/3", "2/3", 0.6248]], "relaxed_in": "r²SCAN+rVV10", "starting_structure": "a calculated one from the Alexandria database"}, "ground_state": {"method": "r²SCAN+rVV10", "program": "our DFT code", "energy_above_hull_meV_per_atom": 18, "magnetic_order": "none"}, "notes_on_the_results": {"notes": ["The highest energy at which Rb 4p holds most of the states is −11.83 eV, and the next band begins 4.25 eV above that.", "The rest of the states lies in shells that aren't named, such as most elements' outer s, or in no orbital, as between the atoms. At the conduction-band bottom it is so large that the named shells are a poor description. Most metals' empty p shells aren't projected on, so their neighbours' counts and shares take in part of that weight."]}, "run_times": {"this_property": ["Our DFT code, r²SCAN+rVV10 single point with density of states (16 atoms, 108 k-points, 300-point k-mesh for the density of states): 64 s on 16 vCPUs (Intel Xeon)."]}}